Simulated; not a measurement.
{"formula": "La2Ag3In5", "space_group": "Cmc2_1", "property": "orbital make-up of the electronic states", "method": {"name": "r²SCAN, with Löwdin's projections of the states", "program": "our DFT code", "known_error": "In our tests on 61 crystals, our DFT code and VASP agreed within 0.05 eV on a centre and 1 point on a share nine times in ten, but another choice of orbitals often changes a share by 10 to 60% of itself, and typically moves a centre by 0.1 eV, or by 0.3 for an early metal's d and 0.7 for a metal's p."}, "notes": ["Our DFT code projects the states on free atoms' orbitals, made orthogonal by Löwdin's method, and our own script averages over energy, so counts and shares are approximate.", "A shell's centre is the mean energy of the middle 80% of its filled states, over all its element's atoms, and its marks are the means around their 10% and 90% points. Its count includes its share of the bonds, so a formally empty shell has one too.", "Energies are from the Fermi level, and states are counted down to −12 eV, or −17 for La 5d, In 5s and In 5p. A shell may have gaps between its marks, so its centre is a mean and needn't be a level. Weight in a distant band can pull a mark far out, and the centre too.", "Densities of states are of both spins, and are converged to about 5%, except beside narrow peaks and in dips. Those at the Fermi level are averaged over about 0.1 eV, so beside a steep edge they take in its tail.", "The rest of the states lies in shells that aren't named, such as most elements' outer s, or in no orbital, as between the atoms. Most metals' empty p shells aren't projected on, so their neighbours' counts and shares take in part of that weight.", "The d shell of La is wide enough to take in part of the neighbours' states, so its weight in the filled states and at the Fermi level can be too high.", "The f shell of La is empty in the free atom, so its count is mixed in from other states, and its weight in the filled states and at the Fermi level depends much on the projection.", "These states are calculated without spin–orbit coupling, which would split In 5p."], "structure": {"cell": {"a": 4.815, "b": 27.075, "c": 7.492}, "sites": [["La", "4a", 0, 0.0147, 0], ["La", "4a", 0, 0.327, 0.0227], ["Ag", "4a", 0, 0.1059, 0.7185], ["Ag", "4a", 0, 0.2756, 0.527], ["Ag", "4a", 0, 0.4489, 0.796], ["In", "4a", 0, 0.1037, 0.3225], ["In", "4a", 0, 0.2058, 0.8212], ["In", "4a", 0, 0.2103, 0.228], ["In", "4a", 0, 0.379, 0.5045], ["In", "4a", 0, 0.4493, 0.1915]], "relaxed_in": "r²SCAN", "starting_structure": "a calculated one from the Alexandria database"}, "values": {"filled_shells": {"La 5d": {"electrons_per_atom": 2.2, "centre_eV": -2.2, "lower_mark_eV": -6.2, "upper_mark_eV": -0.3}, "La 4f": {"electrons_per_atom": 0.2, "centre_eV": -1.4, "lower_mark_eV": -4.7, "upper_mark_eV": -0.2}, "Ag 4d": {"electrons_per_atom": 9.7, "centre_eV": -5.25, "lower_mark_eV": -5.9, "upper_mark_eV": -4.5}, "In 5s": {"electrons_per_atom": 1.2, "centre_eV": -5.59, "lower_mark_eV": -7.9, "upper_mark_eV": -1.9}, "In 5p": {"electrons_per_atom": 2.1, "centre_eV": -2.58, "lower_mark_eV": -6.3, "upper_mark_eV": -0.5}}, "states_at_the_fermi_level_per_eV_per_atom": 0.41, "mean_states_per_eV_per_atom_in_ranges_from_the_fermi_level": {"−1.5 to 0 eV": 0.52, "−0.3 to 0 eV": 0.43, "0 to 0.3 eV": 0.39, "0 to 1.5 eV": 0.52}, "shares_at_the_fermi_level_percent": {"In 5p": 40, "La 5d": 38, "In 5s": 6, "La 4f": 4, "Ag 4d": 4, "the rest": 7}, "states_at_the_fermi_level_per_eV_per_atom_of_its_element": {"La 5d": 0.77, "La 4f": 0.09, "Ag 4d": 0.055, "In 5s": 0.051, "In 5p": 0.33}}, "ground_state": {"method": "r²SCAN", "program": "our DFT code", "energy_above_hull_meV_per_atom": 9, "magnetic_order": "none"}, "notes_on_the_results": {"notes": ["Within 1.5 eV of the Fermi level the density of states, per eV and atom and averaged over about 0.1 eV, is highest (1.16) at the upper end of that range. Within 1.5 eV of the Fermi level it is lowest (0.28) at +0.45 eV."]}, "run_times": {"this_property": ["Our DFT code, r²SCAN single point with density of states (20 atoms, 320 k-points, 1,764-point k-mesh for the density of states): 6.2 min on 16 vCPUs (AMD EPYC)."]}}